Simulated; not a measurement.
{"formula": "Mg2CdO3", "space_group": "P-3m1", "property": "effective masses", "method": {"name": "r²SCAN without spin–orbit coupling or phonons, as the bare bands' conductivity masses, averaged over each edge's carriers at 300 K", "program": "The DFT code and BoltzTraP2 26.3.1", "known_error": "In our tests against HSE06 with spin–orbit coupling, r²SCAN's mean masses were 8% off for the electrons of 12 semiconductors and 13% off for the holes of nine, which were mostly too light."}, "notes": ["A carrier's mass is the harmonic mean over directions.", "The distance to the next band is the least at one k-point, among the states within 0.1 eV of the edge.", "The remaining notes are on the crystal's structure and ground state.", "The gap in r²SCAN is typically 20 to 30% too narrow, by our tests."], "values": {"electron_mass_mₑ": 0.34, "electron_masses_by_direction_mₑ": {"in the ab plane": 0.35, "along c": 0.31}, "electron_density_of_states_mass_mₑ": 0.33, "effective_density_of_conduction_states_at_300_K_per_cm3": 4.7e+18, "conduction_bottom_at": "Γ", "distance_to_the_next_conduction_band_eV": 3.98, "hole_mass_mₑ": 1.9, "hole_masses_by_direction_mₑ": {"in the ab plane": 2.8, "along c": 1.2}, "hole_density_of_states_mass_mₑ": 6.8, "effective_density_of_valence_states_at_300_K_per_cm3": 4.4e+20, "valence_top_at": "A", "distance_to_the_next_valence_band_eV": 0.0}, "structure": {"cell": {"a": 3.08, "c": 7.702}, "sites": [["Mg", "2d", "1/3", "2/3", 0.344], ["Cd", "1a", 0, 0, 0], ["O", "1b", 0, 0, 0.5], ["O", "2d", "1/3", "2/3", 0.8055]], "relaxed_in": "r²SCAN", "starting_structure": "a calculated one from the Open Quantum Materials Database"}, "ground_state": {"method": "r²SCAN", "program": "dft", "energy_above_hull_meV_per_atom": 53, "magnetic_order": "none"}, "notes_on_the_results": {"notes": ["Two bands meet at the valence top."]}, "run_times": {"this_property": ["r²SCAN single point with band energies, 5 runs (6 atoms, 144 k-points): from 5 s (bands at 96 k-points) to 9 s (bands at 290 k-points) on 4 vCPUs (AMD EPYC), summing to 33 s.", "BoltzTraP2, band interpolation and Boltzmann transport (6 atoms, 5 bands, 614 irreducible k-points): 10 s on 4 vCPUs (AMD EPYC).", "Together these used 2.9 vCPU-minutes."]}}